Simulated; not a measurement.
{"defect": "interstitial O", "place": "3.3 Å inside the electrode from interface 1", "stack": "amorphous HfO₂ between TaN(001) electrodes", "series": ["Interstitial O, in a stack of amorphous HfO₂ between TaN(001) electrodes, by its depth", "Interstitial O inside the electrode, for amorphous HfO₂ between electrodes, by the electrode"], "model": "The clean cell has 301 atoms and an area of 126 Å², with sides of 11.2 and 11.2 Å. It repeats the electrode and the oxide with no vacuum, so it's a shorted capacitor with two interfaces, whose outer planes of metal are 18.6 Å apart. The electrode is 5 atomic planes of stoichiometric rock-salt TaN(001). It has r²SCAN's lattice. The oxide has its exact formula, with no further oxygen for the electrode. So thin a glass lies partly in layers along the electrodes. The learned potential PET-MAD melted the oxide and cooled it over 19 ps to its bulk's density, with springs that kept the electrode whole and the layers from mixing. r²SCAN took the lowest of 3 such stacks, moved oxygen between its faces and its middle to let out a frozen charge, tried 28 local disturbances on it (none of the last round lowered it by over 0.06 eV), and relaxed its atoms and period. It is one model, and a real interface has many structures. A barrier comes from a straight line through the oxide's inner potentials, extended towards the metal, though in a glass they can bend. ", "method": "Plane-wave PAW DFT, with waves that fade out about a cutoff of 510 eV and end at 561, a shifted 2×2×1 k-mesh and 0.2 eV of Gaussian smearing, extrapolated to none. The meta-GGA r²SCAN relaxed all the atoms. The screened hybrid HSE06, the meta-GGA LAK and the GGA PBEsol are single points on its structures. Each functional's last run had a search for lower electronic states, and a free spin unless a note says otherwise. A hybrid gives the oxide the widest gap of these, and is the least suited to the metal. The learned potential PET-MAD tried it in 14 voids of this region, and relaxed 30 more starts around the best. r²SCAN relaxed 5 of the resulting forms. Before r²SCAN's lowest form was chosen, another learned potential relaxed 64 distortions of the best so far, and r²SCAN relaxed 1 of the new forms that it gave. The lattice is the clean stack's. Every formation energy includes r²SCAN's step to a 4×4×1 mesh, which is +0.08 eV. The oxide's band edges are its bulk's in the same functional, lined up by the potential at its inner atoms. A glass's lie in the tails of its bands. The cell is neutral, so any charge on the defect comes from the electrodes, whose Fermi level sets it. Every value is for this cell's 8.0 × 10¹³ defects per cm², with no correction to a lone defect. Inside the oxide that density favours smaller charges, lowers a positive defect's levels and raises a negative one's. No value has vibrations or temperature.", "known_errors": "Against 10 measured barriers for electrons, in stacks with stoichiometric interfaces, HSE06 was 1.34 eV off on average (42% of their size), mostly too low. That failed our check, as it did no better between like cases than predicting no change. Against 8 measured barriers for electrons, in stacks with oxidised interfaces, HSE06 was 0.80 eV off on average (25% of their size), mostly too low. That failed our check, as it did no better between like cases than predicting no change. A defect's shift of the barrier had the measured sign in 9 of 9 cases in HSE06, as a median over sites, though 7 of those medians were under 0.1 eV. No formation energy or size of a shift was checked. Where this model's barriers differ from a real gate's, a defect inside the oxide can take another charge there, and its energy differs by about its charge times that. In r²SCAN, doubling the cell's area (at one k-point) lowered the formation energies of charged defects inside the oxide by 0.07 to 0.21 eV in HfO₂ (four cases, averaging 3.5% of their mean size) and by 0.4 to 0.5 eV in SiO₂ (three, 23%). It moved two in amorphous Al₂O₃ by −0.1 and +0.7 eV, the second of which had rebuilt the small cell's glass, and two at an interface by up to 0.06 eV. A harder search, from other random starts, agreed within 0.02 eV in 22 of 23 sampled cases, and lowered one O vacancy in a glass by 1.4 eV (23%). Both used only PET-MAD. Further starts from another learned potential lowered 5 of 50 cases by over 0.1 eV, by a median of 0.4 eV (19%) and up to 4.8, and the method says whether this case had those. No search annealed, so a lower form can still be missed, above all in a glass.", "notes": ["In r²SCAN the bonding also changed over 5 Å from the defect (Ta21–O204), which is particular to this model, and the bands' shifts include that dipole."], "conventions": "A formation energy exchanges atoms with O₂ molecules. Edges and peaks count from the Fermi level, and the near atoms' places from the defect, with z rising through the oxide from interface 1 to 2. The barrier runs from the Fermi level to the oxide's conduction edge. The bands' shift fades towards a far electrode because the two are shorted. The barrier's shift follows that of the bands back to the nearer interface, and a positive one raises the electrode's effective work function.", "formation_energy_eV": {"LAK": -1.11, "r²SCAN": -1.03, "PBEsol": -0.7}, "shift_of_that_barrier_eV": {"HSE06": 0.06, "LAK": 0.05, "r²SCAN": 0.05, "PBEsol": 0.04}, "agreement_of_the_functionals": {"formation_energy": "the same sign in all, with a spread of 0.58 eV, or 69% of its mean size", "shift_of_the_barrier": "the same sign in all, with a spread of 0.02 eV"}, "relaxed_structure": {"r²SCAN": {"bonds_angstrom": {"O302": {"Ta94": 1.99, "Ta95": 2.02, "Ta65": 2.04, "Ta72": 2.04}}, "new_bonds_between_host_atoms_angstrom": {"Ta21–O204": 2.47}, "broken_bonds_angstrom": {"N55–Ta87": 2.88, "N61–Ta95": 3.21, "Ta65–N83": 3.17, "N84–Ta118": 2.96, "N90–Ta95": 3.05}, "largest_move_of_a_host_atom_angstrom": {"beyond": 0.42}, "near_atoms_angstrom": {"O302": [0.0, 0.0, 0.0], "Ta94": [1.23, -1.15, 1.06], "Ta95": [-1.15, 0.82, 1.45], "Ta65": [0.87, -1.59], "Ta72": [-0.71, -1.53, -1.15], "N61": [-1.31, 0.63, -1.75], "N83": [1.17, 1.2, 1.55], "N60": [1.54, -1.36, -1.23], "N90": [-0.61, -2.15, 1.0], "N84": [-1.43, 2.72, 0.47], "Ta101": [-2.67, -1.81], "Ta73": [-3.19, 0.13, -1.06], "N55": [0.61, 3.05, -1.38], "N54": [2.93, 1.41, -1.07], "Ta66": [-1.58, 2.79, -1.57], "Ta124": [-0.78, -1.53, 3.13], "Ta87": [0.39, 3.23, 1.48]}}}, "other_minima_without_the_electronic_search": {"r²SCAN": [{"eV_higher": 0.1, "bonded_to": "four Ta"}, {"eV_higher": 0.17, "bonded_to": "four Ta"}, {"eV_higher": 0.47, "bonded_to": "four Ta"}, {"eV_higher": 0.74, "bonded_to": "four Ta"}, {"eV_higher": 1.03, "bonded_to": "four Ta"}]}, "electrons": {"HSE06": {"oxide_edges_nearest_the_defect_in_the_clean_stack_eV": {"valence": -4.27}, "bader_charges": {"O302": -1.31, "Ta94": 2.31, "Ta95": 1.45, "Ta65": 1.96, "Ta72": 2.16}, "their_changes_from_the_clean_stack": {"Ta94": 0.29, "Ta95": -0.18, "Ta65": 0.31, "Ta72": 0.26}, "spin_on_the_near_atoms_muB": 0.0, "shift_of_the_oxide's_bands_eV_by_distance_from_that_interface": {"4 Å": 0.02, "7 Å": 0.02, "9 Å": 0.0, "12 Å": -0.03, "15 Å": -0.04}}, "LAK": {"oxide_edges_nearest_the_defect_in_the_clean_stack_eV": {"valence": -3.64}, "bader_charges": {"O302": -1.31, "Ta94": 2.37, "Ta95": 1.51, "Ta65": 2.0, "Ta72": 2.22}, "their_changes_from_the_clean_stack": {"Ta94": 0.27, "Ta95": -0.19, "Ta65": 0.28, "Ta72": 0.25}, "spin_on_the_near_atoms_muB": 0.0, "shift_of_the_oxide's_bands_eV_by_distance_from_that_interface": {"4 Å": 0.01, "7 Å": 0.01, "9 Å": 0.0, "12 Å": -0.04, "15 Å": -0.04}}, "r²SCAN": {"oxide_edges_nearest_the_defect_in_the_clean_stack_eV": {"valence": -3.52}, "bader_charges": {"O302": -1.28, "Ta94": 2.27, "Ta95": 1.43, "Ta65": 1.93, "Ta72": 2.12}, "their_changes_from_the_clean_stack": {"Ta94": 0.28, "Ta95": -0.19, "Ta65": 0.29, "Ta72": 0.25}, "spin_on_the_near_atoms_muB": 0.0, "shift_of_the_oxide's_bands_eV_by_distance_from_that_interface": {"4 Å": 0.01, "7 Å": 0.01, "9 Å": 0.0, "12 Å": -0.03, "15 Å": -0.04}}, "PBEsol": {"oxide_edges_nearest_the_defect_in_the_clean_stack_eV": {"valence": -3.16}, "bader_charges": {"O302": -1.23, "Ta94": 2.15, "Ta95": 1.35, "Ta65": 1.84, "Ta72": 2.02}, "their_changes_from_the_clean_stack": {"Ta94": 0.28, "Ta95": -0.19, "Ta65": 0.27, "Ta72": 0.24}, "spin_on_the_near_atoms_muB": 0.0, "shift_of_the_oxide's_bands_eV_by_distance_from_that_interface": {"4 Å": 0.0, "7 Å": 0.01, "9 Å": -0.01, "12 Å": -0.03, "15 Å": -0.04}}}, "run_times": ["survey of an interstitial's places with the learned potential PET-MAD (302 atoms): 174 s on 16 vCPUs (AMD EPYC).", "search of the defect's forms with the learned potential PET-MAD (302 atoms): 529 s on 16 vCPUs (Intel Xeon).", "relaxation with r²SCAN, 8 runs (301 to 302 atoms): 140 to 1,235 s each on 32 vCPUs (AMD EPYC).", "single point with r²SCAN, 4 runs (301 to 302 atoms): 437 to 2,373 s each on 32 vCPUs (AMD EPYC, Intel Xeon).", "relaxations with a learned potential, and not DFT (302 atoms): 15 s on one shared H100.", "single point with HSE06 (301 atoms): 314 s on one H200.", "single point with HSE06 (302 atoms): 387 s on one H100.", "single point with LAK, 2 runs (301 to 302 atoms): 1,322 to 3,420 s each on 32 vCPUs (AMD EPYC).", "single point with PBEsol, 2 runs (301 to 302 atoms): 747 to 2,023 s each on 32 vCPUs (AMD EPYC)."]}